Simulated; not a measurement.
{"formula": "YAlO3", "space_group": "Pmc2_1", "property": "relaxed structure and formation energy", "method": {"name": "r²SCAN", "program": "dft", "known_error": "On oxides and halides in our tests, it missed measured formation enthalpies by 0.07 eV per atom and volumes by 1% on average. Its competing phases and elements may have used any of our builds. Put on one zero, their energies agreed within 0.13 meV per atom in nine of ten, but about one magnetic run in fifty ended in another state."}, "notes": ["A learned potential took the relaxation's first steps, and DFT finished it. No distortion of lower symmetry was looked for, except any that an order of spins or orbitals brings, so the crystal may be unstable against one.", "The hull is built from a list of measured and predicted phases of these elements, in the same method. Most of those were relaxed by a learned potential and then loosely by DFT, which in a few left the potential's cell as it was.", "In our tests the cohesive energies of 22 transition metals missed by 0.4 eV per atom on average, and a compound carries its elements' errors in proportion.", "A label such as O1 counts that element's sites, in the structure's order.", "The formation energy is relative to hcp Y (ferromagnetic in r²SCAN, unlike the real metal; the moments lower that metal by about 40 meV per Y atom), fcc Al and O₂ molecules.", "The gap in r²SCAN is typically 20 to 30% too narrow, by our tests."], "structure": {"cell": {"a": 3.47, "b": 5.696, "c": 5.535}, "sites": [["Y", "2a", 0, 0.1615, 0], ["Al", "2b", 0.5, 0.3126, 0.4565], ["O", "2a", 0, 0.2378, 0.4056], ["O", "2b", 0.5, 0.0852, 0.7089], ["O", "2b", 0.5, 0.4131, 0.1129]], "relaxed_in": "r²SCAN", "before_relaxation": {"source": "a calculated one from the Alexandria database", "space_group": "Pmc2_1", "cell": {"a": 3.472, "b": 5.8, "c": 5.628}, "sites": [["Y", "2a", 0, 0.1569, 0], ["Al", "2b", 0.5, 0.3167, 0.4554], ["O", "2a", 0, 0.2367, 0.4006], ["O", "2b", 0.5, 0.0901, 0.7062], ["O", "2b", 0.5, 0.4108, 0.1079]]}}, "values": {"formation_energy_eV_per_atom": -3.559, "energy_above_hull_meV_per_atom": 79, "cohesive_energy_eV_per_atom": 6.81, "band_gap_eV": 4.99, "gap_is_direct": false, "least_direct_gap_eV": 5.04, "density_g_per_cm3": 4.97, "volume_Å3_per_atom": 10.94, "magnetic_order": "none", "dimensions_of_bonding": 3, "is_polar": true, "nearest_neighbours_Å": {"Al–O": 1.79, "Y–O": 2.29}, "neighbours": {"Y": "8 O at 2.29 to 2.51 Å [1 more O at 3.32 Å]", "Al": "6 O (5 at 1.79 to 1.99 and 1 at 2.65 Å) [AlO₅ square pyramid]", "O1": "2 Al at 1.81 Å (147° apart) and 2 Y at 2.29 and 2.33 Å", "O2": "2 Al at 1.91 and 2.65 Å and 4 Y (2 at 2.41 and 2 at 2.51 Å)", "O3": "2 Al at 1.79 and 1.99 Å (136° apart) and 2 Y at 2.34 Å"}, "shortest_distances_of_other_pairs_Å": {"Y–Al": 3.18, "Y–Y": 3.32, "Al–Al": 3.47}, "lowest_mixture_of_other_formulas": [{"formula": "Y3Al5O12", "space_group": "Ia-3d", "share_of_atoms": 0.8, "formation_energy_eV_per_atom": -3.578, "structure_is_from": "the Materials Project"}, {"formula": "Y2O3", "space_group": "Ia-3", "share_of_atoms": 0.2, "formation_energy_eV_per_atom": -3.871, "structure_is_from": "the Materials Project"}], "energy_above_that_mixture_meV_per_atom": 77}, "measured": ["Measured on YAlO3 (perovskite, Pnma): density 5.35 g/cm³ (from unit-cell volume).", "Measured on YAlO3 (perovskite, Pnma): density 5.37 g/cm³ (single crystal).", "Measured on YAlO3 (Pnma): density 5.37 g/cm³ (298 K, Ce-activated).", "Measured on YAlO3 (perovskite, Pnma): formation enthalpy -1813.4 kJ/mol, or -3.7589 eV/atom (298 K).", "Measured on YAlO3 (perovskite, Pnma): formation enthalpy -1813.4 kJ/mol (298 K).", "Measured on YAlO3 (P63/mmc): volume 12.34 Å³/atom (diffraction)."], "notes_on_the_results": {"notes": ["Through its 8 O, Y shares faces with 4 Y and 4 Al, and corners with 4 Y and 4 Al. Through its 6 O, Al shares faces with 4 Y, and corners with 4 Y and 6 Al (Al–O–Al 136 to 164°).", "The crystal lies 79 meV per atom above another structure of this formula, one from the Materials Project in space group Pnma. That structure has a formation energy of −3.638 eV per atom and 10.2 Å³ per atom, and is listed with 20 atoms in its primitive cell. On its own mesh of k-points, that structure's gap is 6.3 eV in r²SCAN. The Materials Project or the COD lists a sample in that space group.", "No moments survive from a start with parallel spins.", "The band gap is indirect, from the zone-boundary point k = (0.5, 0.5, 0.5) to the zone-boundary point k = (0, 0.5, 0). The least direct gap lies at Γ. Here k is in the reciprocal axes of the conventional cell."]}, "run_times": {"relaxation_and_ground_state": ["The learned potential PET-MAD, first guess at the structure, which DFT may not use (10 atoms): 14 s on 4 vCPUs (AMD EPYC).", "r²SCAN single point, 2 runs (10 atoms): 7 s (90 k-points, spin-polarised) and 7 s (350 k-points) on 4 vCPUs (AMD EPYC).", "r²SCAN relaxation (10 atoms, 90 k-points, 6 steps): 7 s on 4 vCPUs (AMD EPYC).", "r²SCAN single point with band energies, 2 runs (10 atoms, 90 k-points): 4 s (bands at 22 k-points) and 7 s (bands at 121 k-points) on 4 vCPUs (AMD EPYC).", "Together these used 3.1 vCPU-minutes."]}}